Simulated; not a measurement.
{"formula": "NiSnTeO6", "space_group": "P-31c", "property": "surface energy and band edges", "of": {"face": "(1 0 -1 2)", "termination": "2 O, with O at 0.38 Å beneath it as cut"}, "method": {"name": "r²SCAN+U (U = 2.4 eV on Ni) on a slab, with HSE06 for the band edges that are marked so", "program": "dft"}, "notes": ["The cut breaks 6.3 Sn–O (2.09 Å), 3.2 Ni–O (2.04 Å) and 3.2 Te–O (1.93 Å) bonds per nm², for the two new faces together.", "With a U, the d or f electrons at a face may have several states, and no other was sought.", "The slab is bare and stoichiometric. A learned potential (PET-OMat) chose its cut and starting positions, from which r²SCAN+U relaxed it, with its middle held.", "The values leave out spin–orbit coupling.", "The remaining notes are on the crystal's structure and ground state.", "In our tests on oxides of divalent Mn or Ni, the gap in r²SCAN with a U was mostly too narrow, by up to 1.8 eV.", "r²SCAN+U can choose the wrong magnetic order, or give one to a crystal that really has none."], "caution": "Some of these results are doubtful; see the notes after them.", "structure": {"cell": {"a": 5.073, "c": 8.894}, "sites": [["Ni", "2c", "1/3", "2/3", 0.25], ["Sn", "2b", 0, 0, 0], ["Te", "2d", "2/3", "1/3", 0.25], ["O", "12i", 0.0173, 0.3512, 0.6296]], "relaxed_in": "r²SCAN+U (U = 2.4 eV on Ni)", "starting_structure": "a calculated one from the Alexandria database", "slab": {"atoms": 108, "thickness_A": 18.8, "surface_cell": {"a": 5.07, "b": 12.5, "gamma": 90.0}}}, "values": {"surface_energy_J_per_m2": null, "ionisation_energy_eV": null, "electron_affinity_eV": null}, "ground_state": {"method": "r²SCAN+U", "program": "dft", "energy_above_hull_meV_per_atom": 40, "magnetic_order": "antiferromagnetic"}, "notes_on_the_results": {"notes": ["The slab, or the cell that it's set against, may not have kept the crystal's state of spins and orbitals, since the slab has under a quarter of that cell's gap. So its figures are unreliable, and none is given as a value.", "The remaining notes are on the crystal's structure and ground state.", "The crystal lies 40 meV per atom above another structure of this formula, one built by analogy with a form of NiPtTeO₆, in space group P4_2nm."], "on_the_method": {"known_error": "None applies, since it gives no value."}}, "run_times": {"this_property": ["The learned potential PET-OMat, first guess at the structure, which DFT may not use (18 atoms): 11 s on 4 vCPUs (AMD EPYC).", "The learned potential PET-OMat, screening and relaxations of candidate slabs, 4 runs: from 86 s (at most 96 atoms, 1 face) to 6.5 min (at most 96 atoms, 11 faces) on 16 vCPUs (AMD EPYC), summing to 14 min.", "r²SCAN+U relaxation in a fixed cell (72 atoms, 8 k-points, spin-polarised, cell with vacuum, 6 steps): 91 s on 16 vCPUs (AMD EPYC).", "r²SCAN+U relaxation in a fixed cell (54 atoms, 8 k-points, spin-polarised, cell with vacuum, 5 steps): 6 s on one H100 GPU.", "r²SCAN+U single point, 2 runs (spin-polarised, cell with vacuum): 6 s (54 atoms, 24 k-points) and 8 s (72 atoms, 18 k-points) on one H100 GPU.", "r²SCAN+U single point, 2 runs (18 atoms, spin-polarised): 1.8 min (198 k-points) and 1.9 min (192 k-points) on 4 vCPUs (Intel Xeon 6975P-C).", "r²SCAN+U relaxation in a fixed cell, 8 runs (spin-polarised, cell with vacuum): from 30 s (36 atoms, 16 k-points, 7 steps) to 6.0 min (108 atoms, 15 k-points, 8 steps) on 16 vCPUs (AMD EPYC), summing to 23 min.", "r²SCAN+U single point, 14 runs (spin-polarised): from 15 s (36 atoms, 16 k-points, cell with vacuum) to 6.1 min (108 atoms, 24 k-points, cell with vacuum) on 16 vCPUs (AMD EPYC), summing to 30 min.", "r²SCAN+U single point, 2 runs (spin-polarised): 16 s (18 atoms, 48 k-points) and 41 s (36 atoms, 9 k-points, cell with vacuum) on 4 vCPUs (AMD EPYC).", "r²SCAN+U single point with band energies, 5 runs (spin-polarised, cell with vacuum): from 57 s (54 atoms, 16 k-points, bands at 14 k-points) to 12 min (108 atoms, 24 k-points, bands at 29 k-points) on 16 vCPUs (AMD EPYC), summing to 35 min.", "r²SCAN+U single point with band energies (18 atoms, 48 k-points, bands at 1 k-point, spin-polarised): 18 s on 4 vCPUs (AMD EPYC).", "HSE06 single point (18 atoms, 48 k-points, spin-polarised): 39 s on 16 vCPUs (AMD EPYC).", "HSE06 single point, 5 runs (spin-polarised, cell with vacuum): from 1.9 min (36 atoms, 9 k-points) to 16 min (72 atoms, 8 k-points) on 16 vCPUs (AMD EPYC), summing to 43 min.", "Together these used 39 vCPU-hours and 19 s of an H100.", "These runs were for 5 cuts of its faces together."]}}